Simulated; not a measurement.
{"formula": "Cu2TcBr6", "space_group": "R-3", "property": "one free layer's structure and bands, and the energy to peel it off the crystal", "method": {"name": "r²SCAN+rVV10, with HSE06 for the gap that is marked so", "program": "dft", "known_error": "Layers with moments or a Hubbard U are all but untested against measurement, and in our tests of r²SCAN+rVV10 on others its exfoliation energies lay within the wide scatter of measurements for three crystals and 35% under the one measurement for a fourth, the gaps of 11 monolayers were on average a fifth narrower than tunnelling spectra give on a substrate (which itself narrows them), and the ionisation energies of three dichalcogenides were within 0.15 eV of the usual values on a substrate, so that with the narrow gaps their affinities came out 0.4 to 0.6 eV too large, while wide-gap BN's ionisation energy was 1.5 eV too small. Those tests were all without HSE06."}, "notes": ["The gap is called direct or indirect in the zone of the layer's magnetic cell.", "Here k is in the reciprocal vectors of the layer's cell.", "The layer's values leave out spin–orbit coupling.", "The free layer keeps the order of spins that it has within the crystal, and no other was tried.", "The crystal's spins or orbitals distort it. The bulk structure given here averages that out, but the layer keeps it, and its strain and contacts are counted from the distorted crystal.", "The shortest contact between the crystal's layers is Br–Br.", "The layer was relaxed with about 14 Å of vacuum between its images, keeping its symmetry, and wasn't tested for distortions or unstable vibrations. Its cell is converged to about 0.3% by its stress, with any steps made between relaxations in fixed cells.", "The space group and the ground state are the bulk crystal's, as are the sizes of the errors in the later notes, though their warnings about the method hold for the layer too.", "The remaining notes are on the crystal's structure and ground state.", "Without a U, the gap in r²SCAN+rVV10 of a compound with moments on an open d shell can be several times too narrow.", "r²SCAN+rVV10 can choose the wrong magnetic order, or give one to a crystal that really has none."], "caution": "Some of these results are doubtful; see the notes after them.", "structure": {"free_layer": {"layer_group_in_its_standard_setting": "p-1", "cell": {"a": 6.568, "b": 11.324, "gamma": 90.15}, "columns": ["element", "x", "y", "height_Å", "moment_within_its_sphere_μB"], "atoms": [["Cu", 0.248, 0.4154, -1.147, -0.02], ["Cu", 0.748, 0.9154, -1.147, 0.02], ["Cu", 0.252, 0.0846, 1.147, -0.02], ["Cu", 0.752, 0.5846, 1.147, 0.02], ["Tc", 0.25, 0.75, 0.0, 2.08], ["Tc", 0.75, 0.25, 0.0, -2.08], ["Br", 0.3947, 0.9097, -1.497, 0.02], ["Br", 0.8947, 0.4097, -1.497, -0.02], ["Br", 0.4383, 0.2428, -1.49, -0.02], ["Br", 0.9383, 0.7428, -1.49, 0.02], ["Br", 0.4146, 0.5971, -1.488, 0.02], ["Br", 0.9146, 0.0971, -1.488, -0.02], ["Br", 0.0854, 0.9029, 1.488, 0.02], ["Br", 0.5854, 0.4029, 1.488, -0.02], ["Br", 0.0617, 0.2572, 1.49, -0.02], ["Br", 0.5617, 0.7572, 1.49, 0.02], ["Br", 0.1053, 0.5903, 1.497, 0.02], ["Br", 0.6053, 0.0903, 1.497, -0.02]], "relaxed_in": "r²SCAN+rVV10"}, "bulk_crystal": {"cell": {"a": 6.541, "c": 18.282}, "sites": [["Cu", "6c", 0, 0, 0.2599], ["Tc", "3a", 0, 0, 0], ["Br", "18f", 0.0191, 0.322, 0.0812]], "relaxed_in": "r²SCAN+rVV10", "starting_structure": "a calculated one, made by putting other elements into a structure from the Materials Project or the Crystallography Open Database and relaxing it with the learned potential PET-OMat"}}, "values": {"exfoliation_energy_meV_per_Å2": 17.6, "exfoliation_energy_meV_per_atom": 72, "layer_band_gap_eV": 0.74, "layer_gap_is_direct": null, "layer_least_direct_gap_eV": 0.78, "layer_least_direct_gap_at": "Γ", "layer_band_gap_hse06_eV": 1.7, "layer_ionisation_energy_eV": 5.96, "layer_electron_affinity_eV": 5.21, "layer_magnetic_order": "antiferromagnetic", "layer_thickness_between_outermost_nuclei_Å": 2.99, "layer_strain_when_freed_percent": {"least": 0.1, "greatest": 0.3}, "layer_spacing_in_the_crystal_Å": 6.09, "shortest_contact_between_layers_Å": 3.8}, "ground_state": {"method": "r²SCAN+rVV10", "program": "dft", "energy_above_hull_meV_per_atom": 0, "magnetic_order": "antiferromagnetic"}, "notes_on_the_results": {"notes": ["The layer's gap comes out indirect, with its valence top at Γ and its conduction bottom at k = (0.5, −0.5), but by under 0.1 eV, too little for the method to settle.", "In HSE06, by the DFT code, at the same positions and without spin–orbit coupling, the layer's gap is 1.70 eV. The crystal's gap in HSE06 is 1.63 eV.", "The cell given is the layer's magnetic one, with 2 times the area of its chemical cell.", "The remaining notes are on the crystal's structure and ground state.", "A non-collinear magnetic order, of which none was calculated, is likely to be lower.", "In its magnetic order, a distortion strains the crystal by up to 0.2% and shifts atoms by up to 0.01 Å, which is averaged out in the structure that is given."]}, "run_times": {"this_property": ["r²SCAN+rVV10 single point, 9 runs (18 atoms, spin-polarised): from 12 s to 18 s (both of those: 90 k-points) on 16 vCPUs (AMD EPYC), summing to 2.5 min.", "r²SCAN+rVV10 relaxation in a fixed cell, 5 runs (18 atoms, 15 k-points, spin-polarised, cell with vacuum): from 23 s to 29 s (both of those: 4 steps) on 16 vCPUs (AMD EPYC), summing to 2.1 min.", "r²SCAN+rVV10 single point with band energies, 2 runs (18 atoms, 15 k-points, spin-polarised, cell with vacuum): 61 s (bands at 56 k-points) and 84 s (bands at 81 k-points) on 16 vCPUs (AMD EPYC).", "HSE06 single point with band energies (18 atoms, 4 k-points, bands at 6 k-points, spin-polarised, cell with vacuum): 1.8 min on 32 vCPUs (Intel Xeon).", "HSE06 single point with band energies (18 atoms, 18 k-points, bands at 2 k-points, spin-polarised): 36 s on 16 vCPUs (AMD EPYC).", "Together these used 3.0 vCPU-hours."]}}